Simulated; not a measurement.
{"formula": "Zr3TeI7", "space_group": "P3m1", "property": "Bader charges", "method": {"name": "r²SCAN+rVV10, with Bader's analysis of the density", "program": "our DFT code", "known_error": "In our tests on over 100 crystals, our DFT code's and VASP's mean charges of an element differed by 0.01 e in the median, and by about 0.3 e at most, in perchlorates, where our DFT code's match a calculation with all the electrons."}, "notes": ["A Bader charge is not an oxidation state: in a salt it's usually smaller, and in an alloy it also counts how the atoms share the space.", "Our own script averages the atoms' charges, and gives any maximum of the density on a bond between two like atoms of a non-metal or metalloid to those atoms.", "The values leave out spin–orbit coupling.", "The remaining notes are on the crystal's structure and ground state.", "Without a U, the gap in r²SCAN+rVV10 of a compound with moments on an open d shell can be several times too narrow.", "r²SCAN+rVV10 can choose the wrong magnetic order, or give one to a crystal that really has none."], "values": {"mean_charges_e": {"Zr": 1.67, "Te": -0.94, "I": -0.58}, "mean_basin_volumes_Å3": {"Zr": 16.0, "Te": 40.7, "I": 43.4}}, "structure": {"cell": {"a": 8.063, "c": 6.976}, "sites": [["Zr", "3d", 0.1444, 0.8556, 0], ["Te", "1a", 0, 0, 0.286], ["I", "1b", "1/3", "2/3", 0.767], ["I", "3d", 0.5002, 0.4998, 0.2273], ["I", "3d", 0.831, 0.169, 0.735]], "relaxed_in": "r²SCAN+rVV10", "starting_structure": "a calculated one from the Alexandria database"}, "ground_state": {"method": "r²SCAN+rVV10", "program": "our DFT code", "energy_above_hull_meV_per_atom": 9, "magnetic_order": "ferromagnetic"}, "run_times": {"this_property": ["Our DFT code, r²SCAN+rVV10 single point with Bader charges (11 atoms, 144 k-points, spin-polarised): 1.8 min on 16 vCPUs (Intel Xeon)."]}}